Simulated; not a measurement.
{"formula": "La3MnFeS7", "space_group": "P6_3", "property": "effective masses", "method": {"name": "r²SCAN without spin–orbit coupling or phonons, as the bare bands' conductivity masses, averaged over each edge's carriers at 300 K", "program": "The DFT code and BoltzTraP2 26.3.1", "known_error": "We have no test on magnets or on bands as narrow as its electrons' and holes', whose masses depend strongly on the functional, and whose real carriers often hop as small polarons."}, "notes": ["A carrier's mass is the harmonic mean over directions.", "The distance to the next band is the least at one k-point, among the states within 0.1 eV of the edge.", "The moments are held in their order, which a real crystal may have lost at 300 K. Another order, even of nearly the same energy, can halve or double a heavy mass.", "Values are capped at 50 mₑ. A heavier mass is only rough, and the interpolation's noise can make it far too light.", "Coordinates of k are in the reciprocal axes of the conventional cell.", "The remaining notes are on the crystal's structure and ground state.", "r²SCAN can choose the wrong magnetic order, or give one to a crystal that really has none."], "caution": "Some of these results are doubtful; see the notes after them.", "structure": {"cell": {"a": 10.28, "c": 6}, "sites": [["La", "6c", 0.1396, 0.3755, 0], ["Mn", "2a", 0, 0, 0.2261], ["Fe", "2b", "1/3", "2/3", 0.5844], ["S", "2b", "1/3", "2/3", 0.2129], ["S", "6c", 0.0871, 0.2335, 0.4689], ["S", "6c", 0.1012, 0.5828, 0.7249]], "relaxed_in": "r²SCAN", "starting_structure": "a calculated one from the Materials Project"}, "values": {"electron_mass_mₑ": 45, "electron_masses_by_direction_mₑ": {"in the ab plane": "over 50", "along c": 24}, "electron_density_of_states_mass_mₑ": 22, "effective_density_of_conduction_states_at_300_K_per_cm3": 2.6e+21, "conduction_bottom_at": "near k = (0, 0, 0.43)", "distance_to_the_next_conduction_band_of_its_spin_eV": 0.0, "hole_mass_mₑ": 6.2, "hole_masses_by_direction_mₑ": {"in the ab plane": 5.8, "along c": 7.1}, "hole_density_of_states_mass_mₑ": 9.4, "effective_density_of_valence_states_at_300_K_per_cm3": 7.2e+20, "valence_top_at": "near k = (0, 0, 0.43)", "distance_to_the_next_valence_band_of_its_spin_eV": 0.0}, "ground_state": {"method": "r²SCAN", "program": "dft", "energy_above_hull_meV_per_atom": 0, "magnetic_order": "antiferromagnetic"}, "notes_on_the_results": {"notes": ["Electrons, whose edge lies at a point near k = (0, 0, 0.43): 78 mₑ in the ab plane and 24.5 along c, with a harmonic mean of 45.2. Their density-of-states mass, with all bands and valleys, is 22.2 mₑ. At the edge's own wavevector, the next band of its spin lies 0.04 eV higher. Among the states within 0.1 eV of the edge, that vertical distance falls to zero.", "HSE06 puts the conduction bottom at M, so the electrons' masses may differ from these.", "The gap of these bands, 1.20 eV, is well under HSE06's, 2.32, but HSE06 can overstate the gaps of such compounds, so either may be the nearer.", "The remaining notes are on the crystal's structure and ground state.", "Without a U, the gap in r²SCAN of a compound with moments on an open d shell can be several times too narrow."]}, "run_times": {"this_property": ["r²SCAN single point with band energies, 6 runs (24 atoms, 96 k-points, spin-polarised): from 37 s (bands at 2 k-points) to 4.2 min (bands at 320 k-points) on 16 vCPUs, summing to 12 min.", "BoltzTraP2, band interpolation and Boltzmann transport (24 atoms, 20 bands, 179 irreducible k-points): 6 s on 4 vCPUs (AMD EPYC).", "Together these used 3.3 vCPU-hours."]}}